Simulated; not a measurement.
{"formula": "TlFeI3", "space_group": "Pnma", "property": "dielectric response", "method": {"name": "r²SCAN+U+rVV10 (U = 2.5 eV on Fe) finite displacements for the vibrations and the Born charges, by forces and Berry phases, and PBEsol+U (U = 3.5 eV on Fe) perturbation theory for the electronic permittivity, at 0 K, in its magnetic order", "program": "dft", "known_error": "In our tests on magnetic insulators, nearly all with a U, PBEsol's electronic permittivity on its own structures was typically 17% above the measured one (17 crystals, whose mean errors ran from 5 to 40%), and in CrN, where it stood in as it does here, both permittivities were about 35% above those of one measured film."}, "notes": ["The indices and the reflectance, at normal incidence, hold well below the gap and above the vibrations, and the polarisability is by Clausius and Mossotti's relation. A single permittivity is a mean over directions, and the single index and the reflectance follow from the mean electronic permittivity. The principal indices are listed lowest first, and the birefringence is their spread.", "Tensors have x along a and y in the plane of a and b, and a Born tensor is that of the atom at its site's listed position, with a row for each direction of the field. An element's sites are numbered in the structure's order.", "The listed frequencies are harmonic, at Γ and transverse, with each degenerate set given once. Stability away from Γ wasn't calculated.", "The values leave out spin–orbit coupling.", "The remaining notes are on the crystal's structure and ground state.", "In our tests on five chlorides and bromides, the gap in r²SCAN with a U was up to 1.5 eV too narrow.", "With spin–orbit coupling a gap in r²SCAN+U+rVV10 is usually too narrow, so it needn't be nearer the real one than the gap without.", "r²SCAN+U+rVV10 can choose the wrong magnetic order, or give one to a crystal that really has none."], "caution": "Some of these results are doubtful; see the notes after them.", "values": {"static_permittivity": 15.9, "electronic_permittivity": 6.62, "ionic_permittivity": 9.26, "refractive_index": 2.57, "principal_refractive_indices": [2.543, 2.582, 2.593], "birefringence": 0.05, "reflectance_below_the_gap": 0.194, "electronic_polarisability_Å3_per_formula_unit": 26.2, "static_permittivity_tensor": [[18.4, 0, 0], [0, 14.5, 0], [0, 0, 14.7]], "electronic_permittivity_tensor": [[6.67, 0, 0], [0, 6.47, 0], [0, 0, 6.73]], "born_charges_e": [{"site": "Tl", "mean": 2.18, "tensor": [[2.35, 0, 0.06], [0, 1.85, 0], [0.25, 0, 2.34]]}, {"site": "Fe", "mean": 2.4, "tensor": [[2.31, 0, 0.44], [0, 2.52, 0], [0.38, 0, 2.37]]}, {"site": "I1", "mean": -1.67, "tensor": [[-1.95, 0, 0.17], [0, -1.34, 0], [0.08, 0, -1.72]]}, {"site": "I2", "mean": -1.59, "tensor": [[-1.43, 0, -0.36], [0, -1.85, 0], [-0.27, 0, -1.49]]}, {"site": "I3", "mean": -1.32, "tensor": [[-1.28, 0, -0.36], [0, -1.19, 0], [-0.25, 0, -1.49]]}], "infrared_active_frequencies_cm-1": [26, 32, 35, 36, 41, 46, 48, 59, 60, 63, 69, 82, 85, 86, 94, 113, 115, 116, 132, 136, 171, 188], "permittivity_that_each_adds": [0.0, 1.56, 1.05, 0.39, 1.16, 0.28, 0.67, 0.98, 0.35, 0.57, 0.0, 0.09, 0.0, 0.02, 0.0, 0.01, 0.0, 1.06, 0.61, 0.0, 0.46, 0.03], "other_optical_frequencies_cm-1": [21, 25, 26, 32, 35, 36, 36, 44, 45, 49, 52, 55, 62, 63, 65, 66, 67, 70, 70, 71, 73, 75, 76, 83, 96, 98, 115, 116, 117, 121, 122, 140, 140, 172, 179], "highest_polar_longitudinal_frequency_cm-1": 190}, "structure": {"cell": {"a": 9.966, "b": 4.266, "c": 15.858}, "sites": [["Tl", "4c", 0.0512, 0.25, 0.1715], ["Fe", "4c", 0.3392, 0.25, 0.947], ["I", "4c", 0.223, 0.25, 0.7895], ["I", "4c", 0.3286, 0.25, 0.507], ["I", "4c", 0.4767, 0.25, 0.104]], "relaxed_in": "r²SCAN+U+rVV10 (U = 2.5 eV on Fe)", "starting_structure": "a measured one from the Crystallography Open Database"}, "ground_state": {"method": "r²SCAN+U+rVV10", "program": "dft", "energy_above_hull_meV_per_atom": 0, "magnetic_order": "antiferromagnetic"}, "notes_on_the_results": {"notes": ["Perturbation theory here doesn't take r²SCAN with spin, so the electronic permittivity is PBEsol+U's, on the same structure. HSE06 gave no electronic permittivity. The response to a field didn't converge with the k-points of our usual mesh, and no finer one was run. So PBEsol stood in for HSE06, with a U of 3.5 eV on Fe. In our tests PBEsol+U's value was 8 to 34% above HSE06's in seven magnets, and 81% in one with a narrow gap, so it doesn't compare well with another crystal's in HSE06.", "Of the 9.26 that the ions add to the mean permittivity, 1.56 comes from the vibration at 32 cm⁻¹ (kinetic energy 76% Tl and 20% I), 1.16 from that at 41 cm⁻¹ (51% Tl and 44% I) and 1.06 from that at 116 cm⁻¹ (79% Fe and 21% I). The polar vibrations' mean frequency, weighted by what each adds and taken over inverse squares, is 45 cm⁻¹.", "The lowest optical vibration's kinetic energy is 85% Tl and 14% I, and the highest one's 81% Fe and 18% I.", "The structure's symmetry forbids piezoelectricity.", "For comparison, the crystal was relaxed again and calculated wholly in PBEsol, with a U of 3.5 eV on Fe, without dispersion forces. Its volume there is 3.3% smaller. Its gap on the k-mesh is then 1.84 eV. That gives a mean electronic permittivity of 6.87 and a static one of 17.1, with the lowest vibration at 20 cm⁻¹. That relaxation, and any run in PBEsol with phonons or Berry phases, count in this record's times, but not in its values.", "A separate calculation in HSE06, on the structure that is given, and free to go on to a finer k-mesh, gave a mean electronic permittivity of 5.63.", "The remaining notes are on the crystal's structure and ground state.", "The ground state's band edges weren't searched for again with spin–orbit coupling, so its gap with that may be too wide."]}, "run_times": {"this_property": ["r²SCAN+U+rVV10 finite-difference Γ-point phonons with their ground state (20 atoms, 30 k-points, spin-polarised): 15 min on 16 vCPUs (AMD EPYC).", "r²SCAN+U+rVV10 single point with Berry-phase polarisation, 21 runs (20 atoms, 42 k-points, spin-polarised): 35 s to 3.0 min each on 16 vCPUs, summing to 27 min.", "HSE06 single point (20 atoms, 8 k-points, spin-polarised): 21 min on 16 vCPUs (Intel Xeon).", "HSE06 DFPT permittivity and Born charges with their ground state (20 atoms, 8 k-points, spin-polarised): 2.5 h on 32 vCPUs (AMD EPYC).", "PBEsol+U single point, 6 runs (20 atoms, spin-polarised): from 15 s (8 k-points, light settings) to 58 s (16 k-points) on 4 vCPUs (Intel Xeon), summing to 3.1 min.", "PBEsol+U single point (20 atoms, 60 k-points, spin-polarised): 23 s on 16 vCPUs (Intel Xeon).", "PBEsol+U search for the lowest filling of the orbitals, 3 runs (20 atoms, 6 k-points, spin-polarised, light settings): 46 s to 6.8 min each on 4 vCPUs (Intel Xeon), summing to 8.4 min.", "PBEsol+U single point with band energies, 6 runs (20 atoms, 60 k-points, spin-polarised): from 15 s (bands at 9 k-points) to 59 s (bands at 53 k-points) on 16 vCPUs, summing to 2.8 min.", "PBEsol+U DFPT permittivity and Born charges with their ground state (20 atoms, 8 k-points, spin-polarised): 7.9 min on 16 vCPUs (Intel Xeon).", "PBEsol+U DFPT permittivity and Born charges with their ground state (20 atoms, 30 k-points, 96-point k-mesh for the field's response in a reduced basis, spin-polarised): 18 min on 32 vCPUs (Intel Xeon).", "PBEsol+U relaxation, 2 runs (20 atoms, spin-polarised): 20 s (60 k-points, 2 steps) and 26 s (16 k-points, 7 steps) on 16 vCPUs (AMD EPYC).", "PBEsol+U DFPT Γ-point phonons, permittivity and Born charges with their ground state (20 atoms, 30 k-points, 96-point k-mesh for the field's response in a reduced basis, spin-polarised): 1.8 h on 32 vCPUs (Intel Xeon).", "Together these used 168 vCPU-hours."]}}